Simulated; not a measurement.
{"formula": "Pd3AuIn", "space_group": "Cmcm", "property": "band gap", "method": {"name": "HSE06, without phonons or spin–orbit coupling", "program": "dft", "known_error": "In our tests HSE06 closed several narrow gaps, of up to 0.3 eV, and an optical one of 0.75 eV. A zero can also be false where the real crystal has a lower symmetry."}, "values": {"band_gap_eV": 0.0, "band_gap_with_spin_orbit_eV": null}, "structure": {"cell": {"a": 4.613, "b": 12.71, "c": 5.716}, "sites": [["Pd", "4c", 0, 0.0003, 0.25], ["Pd", "8f", 0, 0.1874, 0.5032], ["Au", "4c", 0, 0.3802, 0.25], ["In", "4c", 0, 0.6184, 0.25]], "relaxed_in": "r²SCAN", "starting_structure": "a calculated one from the Alexandria database"}, "ground_state": {"method": "r²SCAN", "program": "dft", "energy_above_hull_meV_per_atom": 88, "band_gap_eV": 0.0, "band_gap_with_spin_orbit_eV": 0.0, "magnetic_order": "none"}, "notes_on_the_results": {"notes": ["HSE06 with spin–orbit coupling wasn't run, since so plain a metal would have no gap with it either."]}, "run_times": {"this_property": ["HSE06 single point with band energies (10 atoms, 135 k-points, bands at 10 k-points): 36 s on 16 vCPUs (AMD EPYC)."]}}